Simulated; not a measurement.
{"formula": "Cs2SnS14", "space_group": "P2_1/c", "property": "orbital make-up of the electronic states", "method": {"name": "r²SCAN+rVV10, with Löwdin's projections of the states", "program": "our DFT code", "known_error": "In our tests on 61 crystals, our DFT code and VASP agreed within 0.05 eV on a centre and 1 point on a share nine times in ten, but another choice of orbitals often changes a share by 10 to 60% of itself, and typically moves a centre by 0.1 eV, or by 0.3 for an early metal's d and 0.7 for a metal's p."}, "notes": ["Our DFT code projects the states on free atoms' orbitals, made orthogonal by Löwdin's method, and our own script averages over energy, so counts and shares are approximate.", "A shell's centre is the mean energy of the middle 80% of its filled states, over all its element's atoms, and its marks are the means around their 10% and 90% points. Its count includes its share of the bonds, so a formally empty shell has one too.", "Energies are from the valence-band top, and states are counted down to −17 eV. A shell may have gaps between its marks, so its centre is a mean and needn't be a level. Weight in a distant band can pull a mark far out, and the centre too.", "The shares of the highest filled and the lowest empty state are means over any states that are degenerate with them. Those within 0.3 eV can differ, since a flatter band nearby can outweigh that state.", "The rest of the states lies in shells that aren't named, such as most elements' outer s, or in no orbital, as between the atoms. Most metals' empty p shells aren't projected on, so their neighbours' counts and shares take in part of that weight.", "The empty d shell of Cs isn't projected on, so the other atoms' shares take in part of that weight.", "These states are calculated without spin–orbit coupling, which would split Cs 5p and Sn 5p.", "The remaining notes are on the crystal's structure and ground state.", "The gap in r²SCAN+rVV10 is typically 20 to 30% too narrow, by our tests."], "structure": {"cell": {"a": 6.951, "b": 18.612, "c": 15.176, "beta": 107.34}, "sites": [["Cs", "4e", 0.0581, 0.1995, 0.4771], ["Cs", "4e", 0.2942, 0.5477, 0.6657], ["Sn", "4e", 0.3713, 0.675, 0.3294], ["S", "4e", 0.0042, 0.2189, 0.2273], ["S", "4e", 0.0107, 0.6713, 0.7609], ["S", "4e", 0.0363, 0.5242, 0.1936], ["S", "4e", 0.2061, 0.5492, 0.3242], ["S", "4e", 0.2131, 0.0384, 0.6357], ["S", "4e", 0.2593, 0.6425, 0.8693], ["S", "4e", 0.2562, 0.135, 0.0984], ["S", "4e", 0.2707, 0.0867, 0.9783], ["S", "4e", 0.3136, 0.6725, 0.4915], ["S", "4e", 0.3132, 0.5301, 0.0517], ["S", "4e", 0.3987, 0.1667, 0.9191], ["S", "4e", 0.4379, 0.6826, 0.1704], ["S", "4e", 0.4504, 0.0893, 0.3645], ["S", "4e", 0.4897, 0.6926, 0.8354]], "relaxed_in": "r²SCAN+rVV10", "starting_structure": "a calculated one from the Materials Project"}, "values": {"filled_shells": {"Cs 5p": {"electrons_per_atom": 6.0, "centre_eV": -7.88, "lower_mark_eV": -8.0, "upper_mark_eV": -7.5}, "Sn 5s": {"electrons_per_atom": 1.3, "centre_eV": -7.44, "lower_mark_eV": -12.8, "upper_mark_eV": -2.4}, "Sn 5p": {"electrons_per_atom": 2.0, "centre_eV": null, "lower_mark_eV": null, "upper_mark_eV": -1.3}, "S 3p": {"electrons_per_atom": 4.3, "centre_eV": -3.37, "lower_mark_eV": -8.4, "upper_mark_eV": -0.6}}, "shares_within_0.3_eV_of_the_valence_band_top_percent": {"S 3p": 94, "Sn 5p": 1, "the rest": 5}, "shares_within_0.3_eV_of_the_conduction_band_bottom_percent": {"S 3p": 64, "Sn 5s": 20, "the rest": 16}, "shares_of_the_highest_filled_state_percent": {"S 3p": 94, "Sn 5p": 1, "the rest": 5}, "shares_of_the_lowest_empty_state_percent": {"S 3p": 65, "Sn 5s": 17, "the rest": 18}}, "ground_state": {"method": "r²SCAN+rVV10", "program": "our DFT code", "energy_above_hull_meV_per_atom": 0, "magnetic_order": "none"}, "notes_on_the_results": {"notes": ["Part of Sn 5p lies far down, among the s bands, which pull its lower mark down to −13.8 eV, and can pull its centre too, which comes out at −5.66 eV, so neither is given as a value.", "The highest energy at which Cs 5p holds most of the states is −7.74 eV, and the next band begins 0.10 eV above that."]}, "run_times": {"this_property": ["Our DFT code, r²SCAN+rVV10 single point with density of states (68 atoms, 36 k-points, 96-point k-mesh for the density of states): 16 min on 16 vCPUs (Intel Xeon)."]}}